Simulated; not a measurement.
{"formula": "GaO", "space_group": "P4_12_12", "property": "pair of antisites", "of": {"defect": "Ga and O on each other's sites", "ends_as": "another defect, in which an exchanged atom lies far from the site that it was given", "charge": 0}, "method": {"name": "r²SCAN supercell, relaxed in a fixed cell", "program": "dft", "known_error": "It wasn't checked against measurement; in our tests larger cells changed it by up to 0.52 eV, and may change it by more where the two atoms aren't neighbours or leave their sites."}, "notes": ["Two nearby atoms of unlike elements, from among Ga and O, were exchanged in a supercell of 64 atoms that repeats every 10.7 Å, and all atoms were relaxed in the fixed cell.", "Only the neutral defect was calculated, though in a crystal with a gap a charged one may cost less.", "The remaining notes are on the crystal's structure and ground state.", "The crystal lies 61 meV per atom above another structure of this formula, one from our own calculations in space group Pbca.", "The gap in r²SCAN is typically 20 to 30% too narrow, by our tests."], "caution": "Some of these results are doubtful; see the notes after them.", "structure": {"cell": {"a": 5.351, "c": 8.961}, "sites": [["Ga", "8b", 0.0532, 0.1641, 0.1523], ["O", "8b", 0.0587, 0.7375, 0.4604]], "relaxed_in": "r²SCAN", "starting_structure": "a calculated one from the Alexandria database"}, "values": {"energy_to_exchange_two_nearby_atoms_eV": 4.54}, "ground_state": {"method": "r²SCAN", "program": "dft", "energy_above_hull_meV_per_atom": 61, "magnetic_order": "none"}, "notes_on_the_results": {"notes": ["The cheapest pair that stays exchanged is Ga–O (3.88 Å), whose exchange takes 4.54 eV.", "The exchanged O ends 2.1 Å and the exchanged Ga ends 2.0 Å from the site that it was given, so the energy is that of what the swap turns into, and not of a plain pair of antisites. The distances that shorten by 0.4 Å or more, to under 3.6 Å, are 1 Ga–O from 2.40 to 1.85 Å, 2 Ga–O from 2.88 to 1.89 Å, 1 Ga–O from 3.09 to 1.89 Å, 1 Ga–O from 4.07 to 1.90 Å, 1 Ga–O from 4.23 to 2.09 Å, 1 Ga–Ga from 3.58 to 2.89 Å and 14 more, which may include new bonds. In all, 1 O and 3 Ga move by 0.7 to 2.1 Å.", "The crystal's gap in r²SCAN is 4.09 eV, and the swap leaves 2.0 electrons in it, about 0.4 eV above the valence band, and 2.0 electrons in it, about 1.0 eV above the valence band, and 2.0 empty states in it, about 3.3 eV above the valence band, and 2.0 empty states in it, about 3.7 eV above the valence band.", "A learned potential (PET-OMat) gave DFT its first guess. It also pushed the atoms around this pair to look for other minima, and the lowest that it reached in that way led DFT to the same energy as another starting structure. Ga–O (1.86 Å), Ga–O (1.90 Å), Ga–O (1.92 Å), Ga–O (3.67 Å) and Ga–O (3.90 Å) don't count, since on relaxing one of the two atoms goes back to its own site, or to another site of its element, or a like atom takes the site that it left. But the exchange of Ga–O (1.86 Å) then leaves another defect, with an atom of O 2.4 Å from the nearest O site. That takes only about 1.6 eV, on the relaxation's k-points and with no further check, so the crystal may disorder more easily than its swap suggests. Further pairs were relaxed only with that potential, which puts Ga–O (3.62 Å), Ga–O (3.58 Å) and Ga–O (4.03 Å) higher, though it can misrank them. The relaxation kept any symmetry that the pair has, which may be all that stops its atoms from going back."]}, "run_times": {"this_property": ["The learned potential PET-OMat, relaxations of a supercell with an antisite pair, 2 runs (64 atoms): 53 s (3 defect positions) and 2.5 min (6 defect positions) on 16 vCPUs (AMD EPYC).", "r²SCAN relaxation in a fixed cell, 8 runs (64 atoms, 2×2×2 k-mesh): from 26 s (7 steps) to 2.2 min (34 steps) on 16 vCPUs, summing to 9.5 min.", "r²SCAN single point, 15 runs (64 atoms): from 18 s to 61 s (both of those: 2×2×2 k-mesh, spin-polarised) on 16 vCPUs, summing to 9.1 min.", "r²SCAN single point, 2 runs (16 atoms): 8 s (32 k-points) and 11 s (64 k-points) on 4 vCPUs (Intel Xeon).", "Together these used 5.9 vCPU-hours.", "Its runs, timed or not, include those on the perfect crystal."]}}